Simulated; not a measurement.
{"material": "amorphous Al₀.₉Sc₀.₁O₁.₀₉N₀.₂₇ on Si", "family": "amorphous insulators on silicon, germanium and other cubic channels", "design": {"channel": "Si", "host": "Al", "guest": "Sc", "share": 0.1, "nitrogen": 0.2}, "what": "one cell of amorphous Al₀.₉Sc₀.₁O₁.₀₉N₀.₂₇", "formula": "Al47Sc5N14O57", "method": "Quenched from the melt with the learned potential PET-MAD, which also gave the vibrations, and relaxed with its cell in r²SCAN (our DFT code). The gap with vibrations is from one snapshot, so its difference from the gap at rest is noisy. A gap is at Γ. It passes over one filled level for every 20 anions, and up to as many empty ones that are spread over fewer than ten atoms. Our DFT code is version 0.2.0, and VASP is version 6.6.1, in our patched build r10. PET-MAD gives forces in two ways, as the gradient of its energy and by a quicker direct prediction, which needn't agree with it. This cell was quenched with the gradient, and the glasses in the method's own check against measurements with the direct forces. The optical permittivity is from r²SCAN in VASP.", "check_against_measurements": {"summary": "This method failed its check, against internal photoemission from one group on 12 channels and photoemission from seven groups on silicon. Between channels, a change in the insulator's conduction edge over the channel's valence edge was 0.68 eV off (root mean square), where 0.5 was allowed and predicting no change gives 0.70. A change of insulator was 0.69 eV off for electrons, against 0.64, and 0.87 for holes, against 0.92. Without silica, both were about twice as far off as predicting no change. Against internal photoemission, the conduction edges of insulators other than silica lay 0.5 eV too low on silicon, on average, and 0.5 eV too high on germanium. Barriers for holes were 0.7 eV too high on average, and Al₂O₃'s and HfO₂'s on silicon 0.9 to 2.3 eV too high. Nine of the alloy channels weren't compared, SiGe among them. The channel's gap, which the barrier for electrons subtracts, is unchecked, as are the density, the permittivity and the bonds.", "properties": {}}, "caveats": ["By our own rule, a cell is partly crystallised if its cations' strongest Bragg peak is over half a perfect crystal's. Glassy ones have 0.15 to 0.4 of it, and some lie between.", "The hybrid's gaps of these glasses can miss those of real films by about 2 eV either way. Silica's is 9.9 eV against a measured 8.9 (Afanas'ev and Stesmans, 2000)."], "quench_ps": 14.1, "partly_crystallised": false, "density_g_cm3": 3.097, "optical_permittivity_zz": 3.241, "gap_ev": {"r2scan": 3.622, "hse06": 4.554, "dielectric_dependent_pbe0": 5.812, "dielectric_dependent_pbe0_with_vibrations": 5.544}, "cations": {"Al": {"anions_around": 4.319, "median_bond_angstrom": 1.825}, "Sc": {"anions_around": 6.2, "median_bond_angstrom": 2.158}}, "largest_force_left_ev_angstrom": 0.046, "structure_from_learned_potential": {"lattice_angstrom": [[11.189, 0.0, 0.0], [0.0, 11.189, 0.0], [0.0, 0.0, 11.189]], "sites_fractional": [["Al", 0.2118, 0.4839, 0.3929], ["Al", 0.7357, 0.832, 0.6088], ["O", 0.85, 0.7586, 0.9811], ["Al", 0.703, 0.0479, 0.5001], ["N", 0.7285, 0.6253, 0.1776], ["O", 0.057, 0.928, 0.0668], ["O", 0.5484, 0.3026, 0.3318], ["Al", 0.5791, 0.7314, 0.4563], ["Al", 0.0098, 0.7767, 0.6923], ["O", 0.6485, 0.421, 0.6331], ["Al", 0.0899, 0.7351, 0.4124], ["O", 0.4455, 0.6894, 0.0885], ["Al", 0.4718, 0.8351, 0.7241], ["N", 0.473, 0.5746, 0.713], ["N", 0.1295, 0.7391, 0.575], ["N", 0.1276, 0.9879, 0.5028], ["Al", 0.6938, 0.0313, 0.802], ["Al", 0.3662, 0.6154, 0.8244], ["N", 0.6972, 0.215, 0.518], ["Al", 0.8926, 0.2674, 0.1306], ["O", 0.4704, 0.9231, 0.1213], ["O", 0.0794, 0.3198, 0.8143], ["O", 0.2823, 0.1264, 0.7511], ["O", 0.9628, 0.6458, 0.7615], ["Al", 0.9272, 0.5608, 0.445], ["Al", 0.9276, 0.3598, 0.8751], ["O", 0.7057, 0.9843, 0.6454], ["O", 0.1485, 0.8326, 0.294], ["Al", 0.5388, 0.2565, 0.4818], ["O", 0.7214, 0.7908, 0.4561], ["O", 0.3613, 0.9661, 0.3638], ["Al", 0.6289, 0.2242, 0.2238], ["Al", 0.6979, 0.5025, 0.5029], ["Sc", 0.0114, 0.2932, 0.6349], ["O", 0.4476, 0.3861, 0.4955], ["Al", 0.7595, 0.4698, 0.2143], ["O", 0.171, 0.3457, 0.3334], ["O", 0.8452, 0.2718, 0.9731], ["Al", 0.2008, 0.9775, 0.3573], ["Al", 0.5144, 0.9346, 0.291], ["O", 0.0564, 0.2519, 0.1234], ["O", 0.6755, 0.0363, 0.9726], ["O", 0.9337, 0.7227, 0.3985], ["Al", 0.1758, 0.1989, 0.8547], ["O", 0.6822, 0.1887, 0.7854], ["Al", 0.843, 0.7287, 0.1402], ["O", 0.4108, 0.7642, 0.8549], ["Al", 0.8377, 0.8426, 0.3663], ["O", 0.5704, 0.5735, 0.4431], ["O", 0.9712, 0.1113, 0.6671], ["N", 0.8013, 0.4458, 0.3876], ["O", 0.0011, 0.679, 0.1478], ["Sc", 0.8524, 0.9452, 0.02], ["Al", 0.5685, 0.6609, 0.1883], ["O", 0.2577, 0.5104, 0.5456], ["Al", 0.9733, 0.0588, 0.514], ["O", 0.242, 0.1274, 0.0969], ["O", 0.3347, 0.3305, 0.1535], ["O", 0.5733, 0.3965, 0.8741], ["Al", 0.3674, 0.2137, 0.0506], ["Al", 0.3162, 0.224, 0.6322], ["Al", 0.19, 0.892, 0.6226], ["O", 0.8839, 0.8395, 0.6385], ["Al", 0.3968, 0.4736, 0.6146], ["O", 0.2707, 0.3002, 0.9309], ["Al", 0.8761, 0.529, 0.6889], ["Al", 0.4156, 0.3566, 0.8634], ["O", 0.3708, 0.3475, 0.7115], ["O", 0.3375, 0.5277, 0.3164], ["Sc", 0.3563, 0.5171, 0.1288], ["O", 0.0863, 0.5762, 0.3784], ["N", 0.6383, 0.0516, 0.2432], ["O", 0.5231, 0.1857, 0.1003], ["O", 0.8023, 0.2137, 0.2712], ["N", 0.0843, 0.0821, 0.9095], ["O", 0.4544, 0.1954, 0.9027], ["N", 0.1032, 0.8883, 0.7715], ["O", 0.5317, 0.7739, 0.3105], ["O", 0.8464, 0.983, 0.8434], ["O", 0.5271, 0.9737, 0.7868], ["Sc", 0.1666, 0.4652, 0.9149], ["Al", 0.9902, 0.0168, 0.789], ["O", 0.2253, 0.7919, 0.0305], ["Al", 0.1224, 0.2249, 0.4215], ["Al", 0.0709, 0.0971, 0.0729], ["Al", 0.11, 0.7966, 0.1399], ["O", 0.564, 0.9744, 0.4536], ["O", 0.5782, 0.7788, 0.6186], ["Al", 0.6131, 0.5092, 0.7668], ["Al", 0.1985, 0.2545, 0.2005], ["O", 0.1679, 0.1246, 0.3069], ["O", 0.7527, 0.5759, 0.8061], ["O", 0.4286, 0.1522, 0.5455], ["O", 0.808, 0.5957, 0.5641], ["O", 0.1725, 0.5102, 0.0914], ["O", 0.6949, 0.3407, 0.1315], ["O", 0.0137, 0.4984, 0.587], ["O", 0.1859, 0.2595, 0.5621], ["O", 0.9038, 0.093, 0.1224], ["Al", 0.8094, 0.0424, 0.2553], ["Al", 0.4201, 0.9974, 0.5084], ["O", 0.3625, 0.4997, 0.9346], ["N", 0.9684, 0.2259, 0.4657], ["Al", 0.4037, 0.0605, 0.8362], ["N", 0.8284, 0.8775, 0.2043], ["Al", 0.3847, 0.8224, 0.0165], ["O", 0.5272, 0.5083, 0.209], ["Al", 0.577, 0.0334, 0.0923], ["Al", 0.1477, 0.5845, 0.6307], ["Al", 0.0157, 0.523, 0.1063], ["Al", 0.8765, 0.6295, 0.8965], ["N", 0.8444, 0.0016, 0.4208], ["N", 0.9736, 0.5025, 0.9467], ["O", 0.3569, 0.9025, 0.6234], ["O", 0.3254, 0.9627, 0.9286], ["O", 0.2146, 0.5808, 0.7763], ["Al", 0.8254, 0.2805, 0.4132], ["N", 0.8631, 0.3651, 0.7228], ["Al", 0.4795, 0.4588, 0.3502], ["O", 0.9112, 0.427, 0.1754], ["Al", 0.7295, 0.2843, 0.6711], ["Al", 0.167, 0.9245, 0.927], ["Sc", 0.6577, 0.2585, 0.9584]]}, "structure_after_r2scan": {"lattice_angstrom": [[11.031, -0.169, -0.148], [-0.169, 11.175, -0.119], [-0.148, -0.119, 11.318]], "sites_fractional": [["Al", 0.2124, 0.4909, 0.3926], ["Al", 0.7364, 0.8362, 0.6086], ["O", 0.8488, 0.7574, 0.9809], ["Al", 0.705, 0.0488, 0.4997], ["N", 0.7304, 0.6236, 0.1791], ["O", 0.0554, 0.9294, 0.0668], ["O", 0.5484, 0.302, 0.3314], ["Al", 0.5768, 0.7304, 0.4551], ["Al", 0.012, 0.7749, 0.6927], ["O", 0.6459, 0.4193, 0.6314], ["Al", 0.0897, 0.7398, 0.4129], ["O", 0.4466, 0.686, 0.0861], ["Al", 0.4711, 0.8313, 0.7221], ["N", 0.4758, 0.5751, 0.7142], ["N", 0.1287, 0.7395, 0.5759], ["N", 0.1289, 0.9868, 0.5023], ["Al", 0.6911, 0.0334, 0.8003], ["Al", 0.3707, 0.6126, 0.8252], ["N", 0.6965, 0.2154, 0.5154], ["Al", 0.8919, 0.2688, 0.1309], ["O", 0.4681, 0.9175, 0.1228], ["O", 0.0791, 0.3178, 0.8168], ["O", 0.281, 0.1235, 0.7507], ["O", 0.9694, 0.6462, 0.7648], ["Al", 0.9266, 0.5628, 0.4464], ["Al", 0.9254, 0.357, 0.8741], ["O", 0.7078, 0.9885, 0.6436], ["O", 0.1469, 0.8345, 0.2935], ["Al", 0.5356, 0.2558, 0.4783], ["O", 0.7224, 0.7899, 0.4581], ["O", 0.36, 0.9661, 0.3615], ["Al", 0.6277, 0.2228, 0.2242], ["Al", 0.697, 0.5015, 0.5036], ["Sc", 0.013, 0.2954, 0.6358], ["O", 0.4419, 0.3826, 0.4912], ["Al", 0.7597, 0.4695, 0.2159], ["O", 0.1714, 0.3494, 0.3353], ["O", 0.8445, 0.271, 0.9733], ["Al", 0.199, 0.9811, 0.3579], ["Al", 0.5128, 0.933, 0.29], ["O", 0.0571, 0.2544, 0.1248], ["O", 0.6702, 0.0401, 0.9735], ["O", 0.9316, 0.7241, 0.3973], ["Al", 0.1737, 0.1959, 0.8524], ["O", 0.6797, 0.1899, 0.7835], ["Al", 0.8435, 0.7288, 0.1381], ["O", 0.4125, 0.765, 0.8554], ["Al", 0.8345, 0.8417, 0.3639], ["O", 0.5695, 0.5721, 0.4439], ["O", 0.9747, 0.1095, 0.6676], ["N", 0.7997, 0.4457, 0.3876], ["O", 0.0017, 0.6801, 0.1453], ["Sc", 0.8495, 0.9449, 0.0195], ["Al", 0.5703, 0.6598, 0.189], ["O", 0.2609, 0.5155, 0.5444], ["Al", 0.9764, 0.0592, 0.5148], ["O", 0.2388, 0.1265, 0.1026], ["O", 0.3356, 0.3316, 0.1572], ["O", 0.5773, 0.3983, 0.8746], ["Al", 0.364, 0.2141, 0.053], ["Al", 0.3173, 0.2182, 0.6331], ["Al", 0.1895, 0.8952, 0.6233], ["O", 0.8858, 0.8434, 0.6467], ["Al", 0.3986, 0.4701, 0.6134], ["O", 0.2734, 0.2962, 0.9332], ["Al", 0.8794, 0.5283, 0.6893], ["Al", 0.4175, 0.3553, 0.8636], ["O", 0.3743, 0.3455, 0.711], ["O", 0.3377, 0.5328, 0.3157], ["Sc", 0.3568, 0.5178, 0.1287], ["O", 0.0847, 0.5789, 0.3807], ["N", 0.6364, 0.0512, 0.2429], ["O", 0.5169, 0.1815, 0.1026], ["O", 0.8048, 0.2146, 0.2707], ["N", 0.0807, 0.0807, 0.9104], ["O", 0.4583, 0.1976, 0.9021], ["N", 0.1066, 0.8906, 0.771], ["O", 0.5305, 0.7718, 0.3098], ["O", 0.8407, 0.9825, 0.845], ["O", 0.527, 0.9738, 0.7841], ["Sc", 0.1677, 0.4649, 0.9148], ["Al", 0.9858, 0.0111, 0.7855], ["O", 0.2231, 0.7945, 0.0292], ["Al", 0.1227, 0.2313, 0.4226], ["Al", 0.0696, 0.0992, 0.0717], ["Al", 0.1105, 0.8007, 0.1386], ["O", 0.5647, 0.9724, 0.4513], ["O", 0.5768, 0.7797, 0.6161], ["Al", 0.6146, 0.5077, 0.7666], ["Al", 0.1999, 0.2552, 0.2053], ["O", 0.1675, 0.1282, 0.3117], ["O", 0.7575, 0.5746, 0.8028], ["O", 0.4283, 0.1494, 0.5455], ["O", 0.8121, 0.5955, 0.5657], ["O", 0.174, 0.5125, 0.0907], ["O", 0.694, 0.3372, 0.1319], ["O", 0.0151, 0.4969, 0.5879], ["O", 0.1881, 0.2615, 0.5637], ["O", 0.9016, 0.0933, 0.1226], ["Al", 0.8088, 0.0424, 0.2554], ["Al", 0.4213, 0.9936, 0.507], ["O", 0.3647, 0.4982, 0.9334], ["N", 0.9685, 0.2267, 0.4686], ["Al", 0.4054, 0.0601, 0.8358], ["N", 0.8274, 0.8777, 0.2035], ["Al", 0.3845, 0.819, 0.0152], ["O", 0.5268, 0.5068, 0.2111], ["Al", 0.5727, 0.032, 0.0924], ["Al", 0.1515, 0.5862, 0.6298], ["Al", 0.016, 0.5243, 0.1049], ["Al", 0.8815, 0.6296, 0.8959], ["N", 0.8443, 0.002, 0.4198], ["N", 0.9741, 0.5019, 0.946], ["O", 0.3579, 0.9, 0.6203], ["O", 0.3288, 0.9658, 0.9305], ["O", 0.2158, 0.5772, 0.7757], ["Al", 0.8247, 0.2815, 0.4134], ["N", 0.8636, 0.3647, 0.7213], ["Al", 0.4763, 0.4567, 0.3485], ["O", 0.9123, 0.4293, 0.176], ["Al", 0.7256, 0.2832, 0.6696], ["Al", 0.167, 0.9282, 0.9281], ["Sc", 0.6542, 0.2564, 0.9585]]}, "run_times": ["r²SCAN and HSE06 on the channel's crystal in our DFT code (8 atoms): 26 s on 16 vCPUs (Intel Xeon).", "melt and quench of the insulator on the channel with PET-MAD, 10 runs (242 atoms): 594 to 1,226 s each on 16 vCPUs (AMD EPYC, Intel Xeon).", "r²SCAN relaxation of the stack in our DFT code, 10 runs (242 atoms): 80 to 140 s each on 16 vCPUs (AMD EPYC, Intel Xeon).", "melt, quench and vibrations of the glass with PET-MAD, on its energy's gradient, 6 runs (123 atoms): 3,840 to 4,136 s each on 4 vCPUs (AMD EPYC, Intel Xeon).", "r²SCAN relaxation of the glass in our DFT code, 6 runs (123 atoms): 147 to 683 s each on 16 vCPUs (Intel Xeon).", "levels of the glass in our DFT code, once with HSE06 and twice with dielectric-dependent PBE0, 6 runs (123 atoms): 121 to 881 s each on 16 vCPUs (AMD EPYC, Intel Xeon)."]}